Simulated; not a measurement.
{"formula": "K2ZrO3", "space_group": "Pnma", "property": "dielectric response", "method": {"name": "r²SCAN perturbation theory, at 0 K", "program": "dft", "known_error": "In our tests against measurements, in r²SCAN, electronic permittivities under 5, in transition metals' compounds, were typically 10% off (4 crystals), and static ones under 20 were 4% off (85, mostly measured at room temperature)."}, "notes": ["The indices and the reflectance, at normal incidence, hold well below the gap and above the vibrations, and the polarisability is by Clausius and Mossotti's relation. A single permittivity is a mean over directions, and the single index and the reflectance follow from the mean electronic permittivity. The principal indices are listed lowest first, and the birefringence is their spread.", "Tensors have x along a and y in the plane of a and b, and a Born tensor is that of the atom at its site's listed position, with a row for each direction of the field. An element's sites are numbered in the structure's order.", "The listed frequencies are harmonic, at Γ and transverse, with each degenerate set given once. Stability away from Γ wasn't calculated.", "The remaining notes are on the crystal's structure and ground state.", "The gap in r²SCAN is typically 20 to 30% too narrow, by our tests."], "structure": {"cell": {"a": 5.882, "b": 10.449, "c": 6.955}, "sites": [["K", "8d", 0.2337, 0.0857, 0.1135], ["Zr", "4c", 0.2774, 0.25, 0.6585], ["O", "4c", 0.3419, 0.25, 0.3899], ["O", "8d", 0.0149, 0.1214, 0.7293]], "relaxed_in": "r²SCAN", "starting_structure": "a measured one from the Crystallography Open Database"}, "values": {"static_permittivity": 8.56, "electronic_permittivity": 2.94, "ionic_permittivity": 5.62, "refractive_index": 1.71, "principal_refractive_indices": [1.654, 1.706, 1.779], "birefringence": 0.125, "reflectance_below_the_gap": 0.069, "electronic_polarisability_Å3_per_formula_unit": 10.0, "static_permittivity_tensor": [[11.8, 0, 0], [0, 6.71, 0], [0, 0, 7.16]], "electronic_permittivity_tensor": [[3.16, 0, 0], [0, 2.74, 0], [0, 0, 2.91]], "born_charges_e": [{"site": "K", "mean": 1.19, "tensor": [[1.09, -0.03, -0.01], [-0.04, 1.26, -0.11], [0.08, -0.06, 1.22]]}, {"site": "Zr", "mean": 3.67, "tensor": [[5.07, 0, 0.04], [0, 2.81, 0], [-0.16, 0, 3.15]]}, {"site": "O1", "mean": -1.89, "tensor": [[-1.34, 0, 0.19], [0, -1.29, 0], [0.29, 0, -3.05]]}, {"site": "O2", "mean": -2.08, "tensor": [[-2.95, -0.04, 0.77], [-0.01, -2.02, -0.09], [0.51, -0.08, -1.26]]}], "infrared_active_frequencies_cm-1": [71, 99, 110, 116, 122, 130, 142, 150, 161, 171, 189, 211, 227, 253, 285, 336, 346, 363, 427, 489, 513, 590, 609, 699, 738], "permittivity_that_each_adds": [0.01, 0.79, 0.16, 0.01, 0.15, 0.62, 0.04, 0.08, 0.26, 0.78, 0.0, 0.01, 0.01, 0.1, 0.16, 0.04, 0.01, 1.68, 0.01, 0.37, 0.0, 0.0, 0.22, 0.09, 0.0], "other_optical_frequencies_cm-1": [60, 64, 66, 81, 91, 95, 97, 106, 107, 112, 118, 125, 130, 135, 141, 143, 144, 147, 152, 157, 165, 172, 182, 185, 203, 225, 254, 279, 289, 293, 342, 354, 363, 408, 418, 428, 469, 474, 519, 563, 565, 605, 701, 730], "highest_polar_longitudinal_frequency_cm-1": 759}, "ground_state": {"method": "r²SCAN", "program": "dft", "energy_above_hull_meV_per_atom": 0, "magnetic_order": "none"}, "notes_on_the_results": {"notes": ["Of the 5.62 that the ions add to the mean permittivity, 1.68 comes from the vibration at 363 cm⁻¹ (kinetic energy 80% O and 20% Zr), 0.79 from that at 99 cm⁻¹ (63% K, 25% Zr and 12% O) and 0.78 from that at 171 cm⁻¹ (67% K, 17% Zr and 16% O). The polar vibrations' mean frequency, weighted by what each adds and taken over inverse squares, is 166 cm⁻¹.", "The lowest optical vibration's kinetic energy is 64% Zr and 30% O, and the highest one's 87% O and 13% Zr.", "The structure's symmetry forbids piezoelectricity."]}, "run_times": {"this_property": ["r²SCAN DFPT Γ-point phonons, permittivity and Born charges with their ground state (24 atoms, 24 k-points, further k-points of its own for the field's response): 2.8 min on 4 vCPUs (Intel Xeon 6975P-C)."]}}